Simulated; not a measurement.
{"formula": "YbB2", "space_group": "P6/mmm", "property": "magnetic ground state among collinear orders", "method": {"name": "r²SCAN", "program": "dft", "known_error": "On compounds of Ce, Yb and the actinides in our tests, it told rightly whether a magnet has a net moment or is an antiferromagnet in 29 of 41, and gave moments to 30 of 43 that have no magnetic order."}, "notes": ["The moments are spins alone, and a site's is that within a sphere whose radius is about 0.4 of its atom's shortest bond.", "The values with spin–orbit coupling rest on a further run, with no atom moved and the spins started along c. All the others leave it out.", "r²SCAN binds trivalent Yb too weakly, by about 0.6 eV for each Yb atom beyond its usual error, and divalent YbCl₂ by 0.4, in our tests against measurement. It also puts Yb's filled 4f levels too high, which narrows the gap of a compound of divalent Yb or closes it."], "caution": "Some of these results are doubtful; see the notes after them.", "structure": {"cell": {"a": 3.237, "c": 3.822}, "sites": [["Yb", "1a", 0, 0, 0], ["B", "2d", "1/3", "2/3", 0.5]], "relaxed_in": "r²SCAN", "starting_structure": "a measured one from the Crystallography Open Database"}, "values": {"magnetic_order": "antiferromagnetic", "kind_of_order_is_decided_in_this_method": false, "net_moment_μB_per_formula_unit": 0.0, "site_moments_μB": {"Yb": [0.39, -0.39]}, "with_spin_orbit": {"sizes_of_spin_moments_μB": {"Yb": 0.2}}, "without_it_on_the_same_k_points": {"sizes_of_spin_moments_μB": {"Yb": 0.38}}, "list_of_orders": [{"order": "the ground state's order (spins opposed in 2/3 of the Yb–Yb pairs at 3.24 Å and none at 3.82 Å)", "energy_meV_per_magnetic_atom": -0.1}, {"order": "parallel spins", "energy_meV_per_magnetic_atom": 0}, {"order": "spins opposed in none of the Yb–Yb pairs at 3.24 Å and all at 3.82 Å", "energy_meV_per_magnetic_atom": 3.7}, {"order": "spins opposed in 2/3 of the Yb–Yb pairs at 3.24 Å and all at 3.82 Å", "energy_meV_per_magnetic_atom": 5.4}]}, "measured": ["The measured magnetic order is antiferromagnetic, down to 1.8 K, from a drop in susceptibility, on a sintered polycrystal (Avila et al., arXiv:cond-mat/0211288, 2002).", "A real order can be non-collinear, or repeat over a longer distance than any of the few arrangements that are calculated."], "ground_state": {"method": "r²SCAN", "program": "dft", "energy_above_hull_meV_per_atom": 16}, "notes_on_the_results": {"notes": ["By their coarse meshes of k-points, the list's energies can be several meV off.", "The magnetic order is undecided, since the lowest states are too close to rank with confidence. One of them has a net moment of 0.4 μB per formula unit, and the values are for another. Spins are opposed in 2/3 of the Yb–Yb pairs at 3.24 Å and in none at 3.82 Å. The spins form alternating (100) layers, 2.8 Å apart. DFT often gives a metal weak moments that the real one lacks, so this one's may not be real.", "This is the lowest state found from five collinear starts. The list's distances and energies, per Yb, are from rougher runs with fewer k-points, on the structure relaxed from parallel spins. With the full k-points, and relaxed only where that promised a gain, this state lies 0.5 meV per Yb below parallel spins. Relaxing this order promised next to no gain, so its structure is the one to which the parallel start relaxed. The list leaves out the state without moments, which lies at +5.6.", "Spin–orbit coupling takes the ground state's density of states at the Fermi level from 1.57 to 2.02 per eV per atom. So large a change may come from a sharp peak, and is then unreliable."]}}